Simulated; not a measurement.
{"formula": "CdMoTeO6", "space_group": "P-42_1m", "property": "an insulator's quasiparticle gap, as photoemission measures it", "method": {"name": "a repeat of G₀W₀, starting from the crystal as relaxed in r²SCAN+rVV10", "program": "VASP 6.6.1", "settings": {"start": "r²SCAN"}, "as_run": ["G₀W₀ was repeated only on a coarser k-mesh and with the smaller bases, with no estimate of the repeat's own error. The corrections for finer meshes and for the largest basis are our DFT code's in both results, and are unchecked."], "by_quantity": ["band gap, least direct gap: G₀W₀ from r²SCAN"], "the_first_calculation_in_general": "One step of many-body perturbation theory corrects a starting functional's band edges for screened exchange and correlation. Excitons, phonons and spin–orbit coupling, which usually lower absorption edges, are left out. Started from r²SCAN it averaged 0.1 eV above 24 simple solids' measured gaps, and started from HSE06 0.3, scattering by 0.2. From r²SCAN, shallow filled d levels left gaps too narrow, by 1.4 eV in CuCl and 0.5 in ZnO, probably partly because our basis is incomplete. Our DFT code calculates the quasiparticle levels. Our own scripts extrapolate them in plane waves and k-points, interpolate the corrections onto the crystal's denser bands, and for heavy atoms may estimate spin–orbit coupling from its effect in r²SCAN."}, "caution": "Some of these results are doubtful; see the notes after them.", "values": {"band_gap_by_G₀W₀_from_r²SCAN_in_eV": 4.98, "least_direct_gap_by_G₀W₀_from_r²SCAN_in_eV": 5.04, "excess_of_the_least_direct_gap_over_the_band_gap_by_G₀W₀_from_r²SCAN_in_eV": 0.07}, "structure": {"cell": {"a": 5.261, "c": 8.991}, "sites": [["Cd", "2a", 0, 0, 0], ["Mo", "2c", 0, 0.5, 0.3155], ["Te", "2c", 0, 0.5, 0.7383], ["O", "4e", 0.1821, 0.6821, 0.4321], ["O", "4e", 0.2823, 0.7823, 0.7869], ["O", "4e", 0.306, 0.806, 0.1258]], "relaxed_in": "r²SCAN+rVV10", "starting_structure": "a measured one from the Crystallography Open Database"}, "notes_on_the_results": {"notes": ["VASP repeated G₀W₀ from r²SCAN on the ground state's structure, with its own PAW files, on 8 k-points. A band edge lies off that mesh, so the two codes are taken to differ there as they do on it. VASP also repeated the runs that extrapolate the basis, up to a cutoff of 165 eV in the screening, on a coarse mesh. The corrections for finer meshes and higher cutoffs are our DFT code's.", "Band gap by G₀W₀: 4.98 eV with VASP's runs in place of those of our DFT code, against 4.98 from our DFT code alone. The least direct gap is 5.04 eV, against 5.05.", "G₀W₀ was repeated only on a coarser k-mesh and with the smaller bases, with no estimate of the repeat's own error. The corrections for finer meshes and for the largest basis are our DFT code's in both results, and are unchecked."]}, "run_times": {"this_calculation": ["VASP, G₀W₀@r²SCAN quasiparticle energies with their ground state, 4 runs (18 atoms): from 9.1 min (4 k-points, 656 bands, 100 eV screening cutoff) to 14 min (4 k-points, 1,296 bands, 165 eV screening cutoff) on 16 vCPUs, summing to 44 min."]}}